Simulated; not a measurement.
{"formula": "Ba5Ga4Te4S7", "space_group": "Imm2", "property": "dielectric response", "method": {"name": "r²SCAN perturbation theory for the field, and r²SCAN+rVV10 finite displacements for the vibrations, at 0 K", "program": "dft", "known_error": "In our tests against measurements, in r²SCAN, electronic permittivities of main-group and closed-shell compounds were typically 4% too high (65 crystals), and static ones under 20 were 4% off (85, mostly measured at room temperature)."}, "notes": ["In our tests on crystals that have gaps under 1.5 eV and no Pb or Bi, the electronic permittivity was up to 40% off.", "The indices and the reflectance, at normal incidence, hold well below the gap and above the vibrations, and the polarisability is by Clausius and Mossotti's relation. A single permittivity is a mean over directions, and the single index and the reflectance follow from the mean electronic permittivity. The principal indices are listed lowest first, and the birefringence is their spread.", "Tensors have x along a and y in the plane of a and b, and a Born tensor is that of the atom at its site's listed position, with a row for each direction of the field. An element's sites are numbered in the structure's order.", "The listed frequencies are harmonic, at Γ and transverse, with each degenerate set given once. Stability away from Γ wasn't calculated.", "The static permittivity is for a cell that keeps its shape, so it leaves out any part from a piezoelectric strain.", "The values leave out spin–orbit coupling.", "The remaining notes are on the crystal's structure and ground state.", "The gap in r²SCAN+rVV10 is typically 20 to 30% too narrow, by our tests."], "caution": "Some of these results are doubtful; see the notes after them.", "values": {"static_permittivity": 12.1, "electronic_permittivity": 5.94, "ionic_permittivity": 6.15, "refractive_index": 2.44, "principal_refractive_indices": [2.325, 2.38, 2.596], "birefringence": 0.272, "reflectance_below_the_gap": 0.175, "electronic_polarisability_Å3_per_formula_unit": 87.5, "static_permittivity_tensor": [[12.6, 0, 0], [0, 11.0, 0], [0, 0, 12.6]], "electronic_permittivity_tensor": [[6.74, 0, 0], [0, 5.66, 0], [0, 0, 5.4]], "born_charges_e": [{"site": "Ba1", "mean": 2.73, "tensor": [[2.7, 0, 0], [0, 2.52, 0], [0, 0, 2.98]]}, {"site": "Ba2", "mean": 2.63, "tensor": [[2.62, 0, 0], [0, 2.84, -0.12], [0, -0.34, 2.44]]}, {"site": "Ba3", "mean": 2.8, "tensor": [[2.78, 0, 0], [0, 2.59, 0], [0, 0.04, 3.04]]}, {"site": "Ga1", "mean": 2.46, "tensor": [[3.15, 0, 0], [0, 2.21, -0.01], [0, 0.02, 2.01]]}, {"site": "Ga2", "mean": 2.61, "tensor": [[3.07, 0, 0], [0, 2.51, 0.47], [0, 0.13, 2.24]]}, {"site": "Te1", "mean": -1.88, "tensor": [[-2.61, 0, 0], [0, -1.41, -0.04], [0, 0.09, -1.63]]}, {"site": "Te2", "mean": -2.12, "tensor": [[-3.22, 0, 0], [0, -1.96, -0.03], [0, -0.02, -1.2]]}, {"site": "S1", "mean": -2.23, "tensor": [[-1.35, 0, 0], [0, -3.49, 0], [0, 0, -1.85]]}, {"site": "S2", "mean": -2.2, "tensor": [[-2.16, 0, 0], [0, -2.06, -0.03], [0, -0.09, -2.39]]}, {"site": "S3", "mean": -2.27, "tensor": [[-2.19, 0, 0], [0, -2.13, 0.08], [0, 0.08, -2.49]]}, {"site": "S4", "mean": -2.28, "tensor": [[-2.13, 0, 0], [0, -2.1, 0.3], [0, 0.25, -2.6]]}], "infrared_active_frequencies_cm-1": [20, 29, 40, 43, 45, 50, 58, 58, 60, 66, 70, 71, 74, 83, 83, 85, 88, 91, 96, 97, 108, 113, 121, 126, 137, 161, 166, 173, 175, 180, 181, 182, 183, 183, 191, 195, 196, 230, 260, 271, 285, 328, 341, 357, 357, 374, 383, 389], "permittivity_that_each_adds": [0.11, 0.71, 0.02, 0.33, 0.13, 0.01, 0.11, 0.02, 0.0, 0.01, 0.31, 0.31, 0.18, 0.01, 0.01, 0.01, 0.25, 0.29, 0.06, 0.0, 0.0, 0.04, 0.02, 0.09, 0.08, 0.29, 0.11, 0.32, 0.39, 0.01, 0.0, 0.0, 0.31, 0.0, 0.01, 0.45, 0.56, 0.0, 0.15, 0.0, 0.02, 0.01, 0.14, 0.0, 0.12, 0.12, 0.0, 0.01], "other_optical_frequencies_cm-1": [39, 57, 73, 80, 163, 165, 171, 174, 197], "highest_polar_longitudinal_frequency_cm-1": 393}, "structure": {"cell": {"a": 4.27, "b": 39.078, "c": 7.059}, "sites": [["Ba", "2a", 0, 0, 0], ["Ba", "4d", 0, 0.1123, 0.1561], ["Ba", "4d", 0, 0.1909, 0.6499], ["Ga", "4d", 0, 0.3083, 0.6451], ["Ga", "4d", 0, 0.4483, 0.012], ["Te", "4d", 0, 0.0841, 0.6527], ["Te", "4d", 0, 0.2329, 0.1396], ["S", "2b", 0, 0.5, 0.1639], ["S", "4d", 0, 0.3432, 0.8953], ["S", "4d", 0, 0.3448, 0.4012], ["S", "4d", 0, 0.4485, 0.6913]], "relaxed_in": "r²SCAN+rVV10", "starting_structure": "a guess, made by putting other elements into another crystal's structure, and relaxing or resizing it with learned potentials"}, "ground_state": {"method": "r²SCAN+rVV10", "program": "dft", "energy_above_hull_meV_per_atom": 0, "magnetic_order": "none"}, "notes_on_the_results": {"notes": ["The least direct gap is only 1.45 eV in r²SCAN+rVV10, whose gaps are usually too narrow, so the electronic permittivity and the figures that grow with it may be too large. In our tests r²SCAN's ε∞ was 7% above measurement in GaAs, but 29% in Cu₂O, whose band edge has d states.", "Of the 6.15 that the ions add to the mean permittivity, 0.71 comes from the vibration at 29 cm⁻¹ (kinetic energy 72% Te and 12% Ba) and 0.56 from that at 196 cm⁻¹ (85% S and 12% Ba). The lowest vibration that adds 0.1 or more is at 20 cm⁻¹ (53% Ba, 25% Te, 12% S and 11% Ga), and adds 0.11. The polar vibrations' mean frequency, weighted by what each adds and taken over inverse squares, is 59 cm⁻¹.", "The lowest optical vibration's kinetic energy is 53% Ba, 25% Te, 12% S and 11% Ga, and the highest one's 79% S and 21% Ga."]}, "run_times": {"this_property": ["r²SCAN+rVV10 finite-difference Γ-point phonons with their ground state (20 atoms, 64 k-points): 14 min on 16 vCPUs (Intel Xeon).", "r²SCAN DFPT permittivity and Born charges with their ground state (20 atoms, 64 k-points, 432-point k-mesh for the density and further k-points of its own for the field's response): 4.3 min on 16 vCPUs (Intel Xeon).", "Together these used 5.0 vCPU-hours."]}}